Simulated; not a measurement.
{"film": "amorphous Ga–Zn oxide (Ga:Zn = 1:2)", "defect": "one added H", "method": "Plane-wave PAW DFT in VASP 6.6.1, with the potentials In_d, Ga_d_GW, Zn, O and H, at 450 eV, in a periodic amorphous cell of about 72 metal atoms, made self-consistent at the one k-point (¼, ¼, ¼). Each run begins with a rough one in PBEsol, which in a charged cell gives a BRMIX warning, as it starts from neutral atoms. Every run is a single point at a structure that r²SCAN relaxed in our DFT code, in a cell that a learned potential had quenched. A defect's structure is a minimum from a search about one site. It needn't be the lowest there, nor its charge the stable one. The cell has one defect for about 100 O, and a uniform background cancels any charge. Its O are matched to the perfect film's by the least movement, which also names any vacant site, and a distance from the defect is from the nearest of that site and its H. r²SCAN and LAK are meta-GGAs, and HSE06 is a screened hybrid. A shift is a core electron's binding energy, as XPS sees it, less its element's mean in the perfect cell. An initial-state shift has no hole, and is that of the depth of r²SCAN's 1s level, for the metals too. A shift with the hole comes from the cost in total energy of taking an electron from one atom's O 1s, In 3d, Ga 2p or Zn 2p shell and out of the cell, while the valence electrons relax, without spin, and the atoms and the other core electrons are held. That cost less the 1s level's depth is set against its mean over eight O, or two atoms of that metal, drawn at random from the perfect cell, and the difference is added to the initial-state shift. A defect's cell is aligned with the perfect one on the levels of the half of the atoms that lie furthest from the defect. The atoms described are any hydroxyl's O, the nearest metal to any H on metal and, where electrons are trapped, the nearby metal or pair of metals whose spheres gain most s electrons in r²SCAN. Beside an H, those must also match the metals that hold the electrons in our DFT code. If that leaves no O or no metal, the most changed one is added, which is that within 4 Å whose 1s level the defect moves most, up or down. In, Ga and Zn count as bonded to O within 2.65, 2.35 and 2.5 Å, and to H within 2.45, 2.2 and 2.25, and H to O within 1.3.", "film's_making": "The film is modelled by 7 cubic, periodic and stoichiometric cells of 156 atoms, with no surface and no hydrogen of their own. A learned potential cooled each from a melt, at 30 K/ps from 1,900 to 700 K, at no pressure. Most compositions were cooled more slowly, but those like this one then tend to crystallise. 1 more of this film's cells was dropped for beginning to crystallise. r²SCAN relaxed the cells to zero pressure, though a cube keeps a shear stress of about 1 GPa, and aged them: it put a vacancy (neutral, and +2) or a proton at each O, or a hydride beside each metal atom, relaxed, undid that and relaxed again, and kept any form that was over 0.04 eV lower with no O–O or metal–metal bond. A wider search can still find lower ones. A sputtered or ALD film isn't made so, and its structure may differ.", "known_errors": "An initial-state shift can have the wrong sign beside a defect: in our first 450 or so defects, r²SCAN's hole added 0.4 to 1.0 eV at a hydroxyl, and took 0.3 to 1.0 eV from a metal with trapped electrons, 0.2 ± 0.1 from a hydride's metal and 0.1 ± 0.2 from an O beside a vacancy. Beside a charged defect that was alone, with no free carriers, the shifts would be roughly 0.2 eV higher for each positive charge and lower for each negative one, which can be 100% of them, and that isn't added. The few drawn atoms leave the zero of the shifts with a hole unsure by about 0.04 eV, or 8% of a shift of 0.5 eV. In five defects' cells, a cutoff of 600 eV or four k-points moved r²SCAN's shifts by at most 0.01 eV, or 2% of their mean size. Between gases, such shifts were within about 5% of those of PySCF with all electrons, though each metal had only two or three gases. No larger cell was tried, and no second code has repeated a film.", "lab_check": "Against hydroxyls' measured O 1s shifts in eight crystalline hydroxides and oxyhydroxides, r²SCAN's were 14% (0.16 eV) off on average, mostly too small, which passes our bar of 25%. LAK's and HSE06's were 12% off. In amorphous InGaZnO₄, ZnGa₂O₄ and ZnAl₂O₄, seven separations of O 1s from a metal's line, less the same in that metal's own oxide, were 92% (0.23 eV) off in r²SCAN, which misses that bar, though the sources themselves scatter by 0.1 to 0.3 eV. The shifts of metal–metal bonds in GaSe and InSe had the right sign and were 33% too small, but are too few for a test. No shift at a vacancy or a hydride was checked.", "series": "XPS shifts: added H atoms in amorphous Ga–Zn oxide (Ga:Zn = 1:2)", "cell": {"name": "cell 3, site 113", "atoms_with_no_defect": "Ga24 Zn48 O84", "side_Å": 12.61, "film's_density_g/cm³": 5.14}, "charge": "−1", "hydrogen_is": "a hydroxyl", "atoms_within_4_Å_of_the_defect_or_described_below,_by_their_numbers_in_this_cell,_xyz_in_Å": "H 156: 0.00 0.00 0.00; O 139: 0.73 -0.43 0.54; O 106: -1.01 0.89 -1.06; Ga 18: 2.42 -0.21 -0.39; Zn 60: 0.24 -2.55 0.49; Zn 30: 1.16 0.41 2.36; Zn 29: 0.54 2.18 -1.60; Ga 12: -2.58 1.02 -0.11; O 116: -1.27 -2.44 -0.59; O 113: -0.48 1.64 2.58; O 147: 2.52 1.60 -0.84; O 152: 2.21 -1.08 -1.97; O 108: -2.91 0.10 1.41; Zn 56: -1.37 0.22 -2.93; O 91: 0.61 3.29 0.33; Zn 36: -1.89 0.25 2.98; Ga 0: -0.85 3.16 1.45; O 81: 0.24 1.17 -3.50; O 144: 3.44 -1.06 0.85; O 130: -2.49 2.83 0.59; O 119: 2.74 1.48 2.32; Zn 63: 2.29 2.96 1.25; Zn 46: 1.86 0.05 -3.49; Ga 2: 1.14 -3.93 2.27", "about_this_form": ["Its H is bonded as at charge +1, and metals nearby trap the two further electrons. Except in Ga-rich films with no In, such forms nearly always lie over their site's form at +1 in HSE06, even with the Fermi level at the conduction edge."], "atoms": [{"line": "O 1s of atom 139", "is": "a hydroxyl's O", "neighbours_(and_how_many_O_each_metal_has)": "Ga at 1.94 Å (4 O), Zn at 2.04 Å (4 O), Zn at 2.18 Å (2 O); H at 1.005 Å", "from_the_defect_Å": 1.01, "in_the_perfect_film": "Ga at 1.84 Å (4 O), Zn at 1.86 Å (4 O), Zn at 1.90 Å (4 O)", "moved_from_there_Å": 0.26, "initial-state_shift_in_r²SCAN_eV": 1.15, "of_which_the_change_from_the_perfect_film_eV": 1.55, "shift_with_the_hole_eV": {"r²SCAN": 1.48, "LAK": 1.58, "HSE06": 1.51}}, {"line": "Zn 2p of atom 60", "is": "a metal with a share of the trapped electrons", "neighbours": "O at 1.86 and 2.18 Å; nearest metal Ga at 2.42 Å", "from_the_defect_Å": 2.61, "in_the_perfect_film": "O at 1.84, 1.86, 2.07 and 2.32 Å; nearest metal Ga at 2.76 Å", "moved_from_there_Å": 2.04, "s_electrons_gained_in_r²SCAN": 0.13, "initial-state_shift_in_r²SCAN_eV": 1.12, "of_which_the_change_from_the_perfect_film_eV": 1.1, "shift_with_the_hole_eV": {"r²SCAN": 0.54, "LAK": 0.55, "HSE06": 0.52}}, {"line": "Ga 2p of atom 2", "is": "a metal with a share of the trapped electrons", "neighbours": "O at 1.88, 1.90 and 1.91 Å; nearest metal Zn at 2.42 Å", "from_the_defect_Å": 4.68, "in_the_perfect_film": "O at 1.82, 1.83, 1.84 and 1.92 Å; nearest metal Zn at 2.85 Å", "moved_from_there_Å": 0.98, "s_electrons_gained_in_r²SCAN": 0.07, "initial-state_shift_in_r²SCAN_eV": -0.06, "of_which_the_change_from_the_perfect_film_eV": -0.35, "shift_with_the_hole_eV": {"r²SCAN": -0.51, "LAK": -0.52, "HSE06": -0.57}}], "other_atoms_within_4_Å": {"columns": "the atom (and its neighbours), its distance from the defect in Å, its initial-state shift in r²SCAN, and the change in that from the perfect film, in eV", "rows": ["O 106 (GaZn2, was GaZn3) 1.72 0.03 -0.25", "Ga 18 (4 O) 2.46 0.18 0.50", "Zn 30 (4 O) 2.66 0.18 0.54", "Zn 29 (5 O) 2.76 0.12 -0.07", "Ga 12 (4 O) 2.78 -0.09 -0.16", "O 116 (Zn3) 2.81 -0.39 0.10", "O 113 (GaZn3) 3.09 0.77 0.08", "O 147 (Ga2Zn, was Ga2Zn2) 3.10 0.41 -0.01", "O 152 (GaZn2) 3.15 -0.22 0.18", "O 108 (GaZn2, was GaZn3) 3.24 -0.62 -0.62", "Zn 56 (4 O) 3.24 -0.14 -0.02", "O 91 (GaZn3) 3.36 0.22 0.04", "Zn 36 (4 O) 3.54 -0.02 -0.25", "Ga 0 (4 O) 3.58 0.46 0.01", "O 81 (GaZn3) 3.70 0.03 -0.02", "O 144 (Ga2Zn) 3.70 0.00 0.20", "O 130 (Ga3) 3.81 0.71 -0.21", "O 119 (Zn3) 3.88 -0.49 0.24", "Zn 63 (3 O, was 4 O) 3.94 0.52 0.17", "Zn 46 (4 O) 3.96 -0.34 0.08"]}, "initial-state_shifts_in_r²SCAN_of_the_cell's_83_O_other_than_a_hydroxyl's": {"mean_change_from_the_perfect_film_of_the_11_within_4_Å_eV": -0.03, "greatest_eV": {"here": 0.87, "at_the_same_sites_in_the_perfect_film": 0.91}, "number_over_+0.8_eV": {"here": 2, "at_the_same_sites_in_the_perfect_film": 3}}, "rough_addition_to_the_shifts_beside_the_defect_if_it_were_alone,_with_no_background_or_free_carriers,_as_a_point_charge_in_the_film's_calculated_static_permittivity_eV": -0.26, "mean_seconds_for_one_hole_on_16_vCPUs,_with_the_last_two_starting_from_r²SCAN's_orbitals": {"the start in PBEsol": 206, "r²SCAN": 273, "LAK": 271, "HSE06": 2191}, "run_times": ["r²SCAN ground state, with core levels and field gradients, in VASP, 2 runs (156 to 157 atoms): 481 to 485 s each on 16 vCPUs (AMD EPYC, Intel Xeon).", "single points with a core hole in r²SCAN, then LAK, then HSE06, in VASP, 3 runs (157 atoms): 2,681 to 3,425 s each on 16 vCPUs (AMD EPYC, Intel Xeon).", "LAK ground state, with core levels and field gradients, in VASP (157 atoms): 499 s on 16 vCPUs (AMD EPYC).", "HSE06 ground state, with core levels and field gradients, in VASP (157 atoms): 2,442 s on 16 vCPUs (AMD EPYC)."]}